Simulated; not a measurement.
{"formula": "TlPbI3", "space_group": "Cmcm", "property": "large polarons", "method": {"name": "r²SCAN+rVV10, by Fröhlich's model and Feynman's solution of it, from the band masses, the Born charges and the vibrations at Γ, with the response to a field in r²SCAN", "program": "dft", "known_error": "In our tests on six simple semiconductors and halides, the electrons' coupling lay within 20% of the value that follows from measurements in five (listed by Devreese, arXiv:cond-mat/0004497) and was half of it in CuCl (whose measured phonon we took from memory), and holes, edges of d or f bands and compounds of Pb, Bi or Po weren't tested."}, "notes": ["Spin–orbit coupling is left out. Where an edge is made of the levels of Tl or Pb or I, other than s levels, it can change that carrier's mass severalfold, and the other values change with the mass.", "Masses are in electron masses, at the polar phonons' energy from each band edge, and α is the Fröhlich coupling. The model leaves out short-range forces, which can trap a carrier whatever its α.", "Here k is in the reciprocal vectors of the cell that is given.", "The remaining notes are on the crystal's structure and ground state.", "Without spin–orbit coupling, the gap in r²SCAN+rVV10 of a halide of Tl or Pb is typically about 10% too narrow.", "With spin–orbit coupling a gap in r²SCAN+rVV10 is usually too narrow, so it needn't be nearer the real one than the gap without."], "caution": "Some of these results are doubtful; see the notes after them.", "values": {"electron_frohlich_coupling": 2.49, "electron_polaron_binding_meV": 32, "electron_polaron_mass_m_e": 0.68, "hole_frohlich_coupling": null, "hole_polaron_binding_meV": null, "hole_polaron_mass_m_e": null, "mean_longitudinal_polar_phonon_meV": 13}, "structure": {"cell": {"a": 4.617, "b": 14.915, "c": 11.796}, "sites": [["Tl", "4c", 0, 0.2473, 0.25], ["Pb", "4a", 0, 0, 0], ["I", "4c", 0, 0.919, 0.25], ["I", "8f", 0, 0.356, 0.5583]], "relaxed_in": "r²SCAN+rVV10", "starting_structure": "a measured one from the Crystallography Open Database"}, "ground_state": {"method": "r²SCAN+rVV10", "program": "dft", "energy_above_hull_meV_per_atom": 0, "magnetic_order": "none"}, "notes_on_the_results": {"notes": ["ε∞ is 6.15 and ε₀ is 20.5, and 1/ε∞ − 1/ε₀, as a mean over directions, is 0.113. The longitudinal polar modes that screen most lie between 8 and 15 meV.", "Electrons, at the zone-boundary point k = (0, 1, 0): the conductivity mass is 0.36, and α uses ⟨√m⟩² = 0.43. Summed over the polar modes, α is 2.49, and with a mean phonon of 12 meV the length √(ħ/2mω) is 26.6 Å. The polaron is bound by 32.1 meV, and its mass is 0.68. With the band's anisotropy, the coupling is taken to add to the polaron's mass as α = 3.09 would in a round band. By direction and band, the masses run from about 0.18 to 1.7 or more, so one mass stands for them only roughly.", "Holes, at the zone-boundary point k = (0, 1, 0): the conductivity mass is 0.69, and α uses ⟨√m⟩² = 0.70. Summed over the polar modes, α is 3.17, and with a mean phonon of 13 meV the length √(ħ/2mω) is 20.8 Å. The polaron is bound by 41.5 meV, and its mass is 1.4. None of these numbers for the holes counts as a value, since in r²SCAN+rVV10 another valley at a point near k = (0.23, 0, 0), or a flat stretch of the band, lies within 0.05 eV of their edge, and the model leaves that out.", "The lowest vibration at Γ, at 14 cm⁻¹, is too near zero to tell whether the crystal would distort.", "The remaining notes are on the crystal's structure and ground state.", "An estimate puts this formula's other structure higher. It rests on a stored DFT result in the DFT code's r²SCAN, shifted by a fit to the scale of the DFT code's r²SCAN+rVV10. Only the shift depends on a structure that a learned potential relaxed."]}, "run_times": {"this_property": ["r²SCAN+rVV10 finite-difference Γ-point phonons with their ground state (10 atoms, 48 k-points): 51 s on 16 vCPUs (AMD EPYC).", "r²SCAN DFPT permittivity and Born charges with their ground state (10 atoms, 48 k-points, further k-points of its own for the field's response): 78 s on 16 vCPUs (AMD EPYC).", "r²SCAN+rVV10 single point with band energies (10 atoms, 24 k-points, bands at 56 k-points): 10 s on 16 vCPUs (AMD EPYC).", "r²SCAN+rVV10 single point with band energies, 3 runs (10 atoms, 24 k-points): from 9 s (bands at 7 k-points) to 14 s (bands at 12 k-points) on 4 vCPUs (AMD EPYC), summing to 33 s.", "Together these used 39 vCPU-minutes."]}}